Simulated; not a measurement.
{"formula": "Y2Ni3PdSi4", "space_group": "P-4m2", "property": "electric field gradients and quadrupole couplings", "method": {"name": "r²SCAN", "program": "our DFT code", "known_error": "In our tests on 74 crystals, 83 quadrupole couplings of various elements lay typically 10% from the measured ones, and within 25% four times in five, though small ones can be far off."}, "notes": ["The gradients are for atoms at rest. Vzz is the tensor's principal value of largest size. A coupling is the size of eQVzz/h, for the isotope's tabulated quadrupole moment Q (Stone, IAEA, INDC(NDS)-0833, 2021). A site's number counts its element's sites in the structure's order.", "The gradient at Pd is what is left of large parts that cancel. In our repeats of gradients over 0.3 × 10²¹ V/m² that passed our other checks, our DFT code's and VASP's sizes differed by over a quarter at 3 of 36 sites of Pd and 12 of 55 of Pt."], "caution": "Some of these results are doubtful; see the notes after them.", "values": {"sites": {"Y": {"Vzz_1e21_V_per_m2": 2.64, "asymmetry": 0.01}, "Ni1": {"Vzz_1e21_V_per_m2": -0.83, "asymmetry": 0.0, "Vzz_axis": "along c", "isotope": "61Ni", "quadrupole_coupling_size_MHz": 3.24, "highest_NQR_line_MHz": 1.62}, "Ni2": {"Vzz_1e21_V_per_m2": 0.06, "asymmetry": 0.3, "Vzz_axis": "along c (towards a neighbouring Si)", "isotope": "61Ni", "quadrupole_coupling_size_MHz": 0.219, "highest_NQR_line_MHz": 0.111}, "Pd": {"Vzz_1e21_V_per_m2": -0.6, "asymmetry": 0.0, "isotope": "105Pd", "quadrupole_coupling_size_MHz": 9.6, "highest_NQR_line_MHz": 2.88}, "Si1": {"Vzz_1e21_V_per_m2": -3.11, "asymmetry": 0.0}, "Si2": {"Vzz_1e21_V_per_m2": -3.21, "asymmetry": 0.0}, "Si3": {"Vzz_1e21_V_per_m2": -0.33, "asymmetry": 0.41}}}, "structure": {"cell": {"a": 3.974, "c": 9.618}, "sites": [["Y", "2g", 0, 0.5, 0.2577], ["Ni", "1a", 0, 0, 0], ["Ni", "2g", 0, 0.5, 0.6214], ["Pd", "1b", 0.5, 0.5, 0], ["Si", "1c", 0.5, 0.5, 0.5], ["Si", "1d", 0, 0, 0.5], ["Si", "2g", 0, 0.5, 0.8601]], "relaxed_in": "r²SCAN", "starting_structure": "a calculated one from the Alexandria database"}, "ground_state": {"method": "r²SCAN", "program": "our DFT code", "energy_above_hull_meV_per_atom": 11, "magnetic_order": "none"}, "notes_on_the_results": {"notes": ["At Ni2, a coarser mesh of k-points changes the gradient by 57%.", "By Löwdin's projections, Ni1's d orbitals hold 8.87 electrons, and dxy + dx²−y² − (dxz + dyz)/2 − dz² is 0.00, with z along the axis of Vzz; Ni2's d orbitals hold 8.88 electrons, and dxy + dx²−y² − (dxz + dyz)/2 − dz² is −0.03, with z along the axis of Vzz. These counts move charge from anions to cations, so they compare only between sites with like neighbours, and to about 0.03 electron. A positive imbalance makes Vzz more positive, but uneven p orbitals, which aren't counted, often outweigh it.", "The gradient at Ni1 and Ni2 is less sure than the known error says. In our repeats of gradients over 0.3 × 10²¹ V/m² that passed our other checks, our DFT code's and VASP's sizes differed by over a quarter at 17 of 48 sites of Ni and 12 of 44 of Ir, against 4% of all others.", "At Y, Pd, Si1, Si2 and Si3, a coarser mesh of k-points may change the gradient by up to a quarter, or by 0.04 × 10²¹ V/m² where it is small."]}, "run_times": {"this_property": ["Our DFT code, r²SCAN single point with electric field gradients (10 atoms, 2,700 k-points): 26 s on 16 vCPUs (AMD EPYC).", "Our DFT code, r²SCAN single point with electric field gradients (10 atoms, 1,280 k-points): 55 s on 4 vCPUs (AMD EPYC).", "Our DFT code, r²SCAN single point (10 atoms, 600 k-points): 40 s on 4 vCPUs (AMD EPYC).", "Together these used 13 vCPU-minutes."]}}